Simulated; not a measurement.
{"formula": "MgHg3Te4", "space_group": "Pmn2_1", "property": "spin–orbit splittings at the band edges", "method": {"name": "r²SCAN with spin–orbit coupling", "program": "dft", "known_error": "In our tests on 11 semiconductors with no atom heavier than tellurium, r²SCAN's split-off energies were typically 5% under the measured ones (in Carrier and Wei, arXiv:cond-mat/0403409), while its gaps are usually too narrow, and its spin splittings have had only one test against measurement (Sakano et al., arXiv:1205.3005)."}, "notes": ["The bands, and so the gap, were made self-consistent with spin–orbit coupling, with no atom moved.", "Coordinates of k are in the reciprocal axes of the conventional cell.", "The remaining notes are on the crystal's structure and ground state.", "The ground state's band edges weren't searched for again with spin–orbit coupling, so its gap with that may be too wide. The ground state's two gaps alone don't show whether spin–orbit coupling has inverted the bands.", "With spin–orbit coupling a gap in r²SCAN+rVV10 is usually too narrow, unless the bands are inverted, so it needn't be nearer the real one than the gap without."], "caution": "Some of these results are doubtful; see the notes after them.", "structure": {"cell": {"a": 9.175, "b": 7.948, "c": 7.549}, "sites": [["Mg", "2a", 0, 0.1667, 0], ["Hg", "2a", 0, 0.834, 0.5015], ["Hg", "4b", 0.2501, 0.6662, 0.0017], ["Te", "2a", 0, 0.1676, 0.3693], ["Te", "2a", 0, 0.8371, 0.8761], ["Te", "4b", 0.2475, 0.3315, 0.8764]], "relaxed_in": "r²SCAN+rVV10", "starting_structure": "a calculated one from the Alexandria database"}, "values": {"r²SCAN_gap_without_the_coupling_eV": 0.48, "r²SCAN_gap_with_the_coupling_eV": 0.24, "valence_top_at": "near k = (0.01, 0, 0)", "conduction_bottom_at": "near k = (0.01, 0, 0)", "valence_spin_splitting_meV": 0, "valence_spin_splitting_coefficient_α_eV_Å": 0.1, "conduction_spin_splitting_meV": 5, "conduction_spin_splitting_coefficient_α_eV_Å": 0.76}, "ground_state": {"method": "r²SCAN+rVV10", "program": "dft", "energy_above_hull_meV_per_atom": 18, "magnetic_order": "none"}, "notes_on_the_results": {"notes": ["In so narrow a gap the coupling may have inverted the bands, which this calculation doesn't check.", "r²SCAN's gap with the coupling, 0.24 eV, is well under HSE06's with spin–orbit coupling, 0.54, which can make the spin splittings many times too large.", "Without the coupling, the valence edge at Γ has three levels within 102 meV. With it, the second pair of levels there lies 65 meV lower than the first, and the third 780 meV lower. The closest fit to one threefold level has a split-off energy of 743 meV. That doesn't count as a value, since without the coupling another level lies 635 meV lower, and the coupling here may be strong enough to mingle the two.", "Without the coupling, the conduction edge isn't a threefold level that lies clear of the other bands, so it gets no split-off energy.", "Spins at the valence edge: the band's two branches lie within 1 meV of each other. Near Γ they part by 2αk, with a linear coefficient α of 0.10 eV Å along [0 1 0], 0.08 along [1 0 0], and next to nothing at right angles to both. The two branches carry next to no spin. What they have is about 8% of a full spin, and its share on one axis, 53%, doesn't count.", "Spins at the conduction edge: the band's two branches lie 5.5 meV apart. The edge lies 0.004 Å⁻¹ from Γ, where time reversal makes them meet, and 1.2 meV lower than the band there. Near Γ they part by 2αk, with a linear coefficient α of 0.76 eV Å along [1 0 0], 0.68 along [0 1 0], and next to nothing at right angles to both. The spins circle round the point at right angles to k, in Rashba's pattern. Their component along any one axis makes up at most 55% of their squared length, with each direction of k weighted by its splitting squared. Rashba's pattern makes up 100% of the spins' squared length, with the same weights.", "The remaining notes are on the crystal's structure and ground state.", "In r²SCAN+rVV10, a gap as narrow as this crystal's is often half the real one, or less."]}, "run_times": {"this_property": ["r²SCAN single point, 2 runs (16 atoms): 26 s (3×3×3 k-mesh) and 52 s (72 k-points) on 4 vCPUs (AMD EPYC).", "r²SCAN single point with band energies (16 atoms, 54 k-points, bands at 72 k-points): 40 s on 16 vCPUs (AMD EPYC).", "r²SCAN single point with band energies (16 atoms, 54 k-points, bands at 4 k-points): 41 s on 4 vCPUs (AMD EPYC).", "r²SCAN+SOC single point with band energies (16 atoms, 36 k-points, with a search for the band edges over many further k-points): 2.7 min on 16 vCPUs (AMD EPYC).", "Together these used 62 vCPU-minutes."]}}